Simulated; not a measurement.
{"formula": "Tl2Np2O7", "space_group": "C2/m", "property": "magnetic ordering temperature, exchange couplings and magnons", "method": {"name": "r²SCAN+U (U = 1 eV on Np) fit to collinear orders' energies, with a classical Monte Carlo", "program": "The DFT code and UppASD 6.0.2", "known_error": "Our tests had too few crystals with such spins to give its error."}, "notes": ["The couplings are from the energies of collinear orders, with the relaxed crystal held. 19 runs were made, in cells of up to 22 atoms. The k-meshes have 24 to 48 points.", "The Curie–Weiss temperature is much rougher than an ordering temperature, and can have the wrong sign where couplings compete.", "With the same couplings, quantum spins S would have mean-field and Curie–Weiss temperatures (S + 1)/S times as large as these classical ones.", "With a U the couplings and magnons may still be too strong. Classical spins order too low, which can hide that in the temperature.", "The remaining notes are on the crystal's structure and ground state.", "The ground state's moments on neptunium are the spins alone, without the orbital moments that spin–orbit coupling brings. The real moments on neptunium, and their order, may be quite different, or they may vanish.", "With spin–orbit coupling a gap in r²SCAN+U is usually too narrow, so it needn't be nearer the real one than the gap without.", "r²SCAN+U can choose the wrong magnetic order, or give one to a crystal that really has none."], "caution": "Some of these results are doubtful; see the notes after them.", "values": {"neel_temperature_K": null}, "structure": {"cell": {"a": 14.175, "b": 4.359, "c": 6.78, "beta": 111.61}, "sites": [["Tl", "4i", 0.3891, 0, 0.5568], ["Np", "4i", 0.1492, 0, 0.9964], ["O", "2a", 0, 0, 0], ["O", "4i", 0.1006, 0, 0.7071], ["O", "4i", 0.2008, 0, 0.2903], ["O", "4i", 0.3097, 0, 0.0039]], "relaxed_in": "r²SCAN+U (U = 1 eV on Np)", "starting_structure": "a calculated one, made by putting other elements into a structure from the Materials Project or the Crystallography Open Database and relaxing it with the learned potential PET-OMat"}, "ground_state": {"method": "r²SCAN+U", "program": "dft", "energy_above_hull_meV_per_atom": 28, "magnetic_order": "antiferromagnetic"}, "notes_on_the_results": {"notes": ["Because of the f moments of Np, none of the figures below is given as a value.", "They are fitted to E = −Σ J e·e over pairs of unit vectors, so a positive J favours parallel spins. There are 8 couplings, out to 7.4 Å, which take in those of longer bonds. Of the couplings, 3 are too small to tell from none, and taken as none. The fit has no separate term for one bond within that reach, at 7.13 Å, so its coupling is either missing or taken in by others. The fit misses the energies by 0.02 meV per spin, where those energies span 7.1 meV per spin. The spins are Np 1.0 μB, by the orders' net moments. Spin–orbit coupling is left out, and the functional describes the f moments of Np badly, so what follows may be far from the truth.", "The chief couplings in meV, each with the first atom's number of such neighbours and how their spins lie: Np–Np −1.69 (2 at 3.58 Å, opposed), −3.59 (1 at 4.25 Å, opposed), −0.08 (2 at 4.36 Å, parallel), −0.02 (2 at 6.09 Å, opposed), −0.03 (4 at 7.42 Å, parallel).", "All of one atom's couplings add up to: Np +6.74 meV. In such a sum each counts as positive where it favours this order. In the model, parallel spins lie 7.0 meV per spin above this order, with the structure held.", "In the model this order is stable against every small turn, so no spiral, canting or other order lies lower.", "In a classical Monte Carlo (UppASD) it orders at 7.8 K, against 26 K in mean field. In one direction its order has next to no stiffness, since its layers or chains are hardly coupled or since couplings cancel, and a lone layer or chain of such spins never quite orders. So the Monte Carlo's figure is only an estimate: the temperature at which the order spreads across the finite sample that was simulated, or across one of its layers. Whether and where the real crystal orders would depend on its anisotropy and on quantum fluctuations, which are left out. The Curie–Weiss temperature is −28 K for these classical spins.", "Magnons, by UppASD's linear spin-wave theory without anisotropy: their band is 14 meV wide, and long waves travel at 7.3 km/s in the fastest direction. The long waves' speed in the slowest direction couldn't be settled.", "The remaining notes are on the crystal's structure and ground state.", "The crystal lies 28 meV per atom above another structure of this formula, one built by analogy with a form of K₂Np₂O₇, in space group Imma."]}, "run_times": {"this_property": ["r²SCAN+U single point, 5 runs (spin-polarised): from 20 s (11 atoms, 48 k-points) to 2.3 min (22 atoms, 24 k-points) on 4 vCPUs, summing to 6.3 min.", "r²SCAN+U single point, 14 runs (22 atoms, spin-polarised): from 13 s (3×3×3 k-mesh) to 63 s (24 k-points) on 16 vCPUs, summing to 7.0 min.", "UppASD, classical Heisenberg Monte Carlo temperature scan with the model's ground state and spin waves (2 spins and 11 couplings per cell, supercells of some thousands of spins): 33 s on 16 vCPUs (AMD EPYC).", "Together these used 2.4 vCPU-hours."]}}